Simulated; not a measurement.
{"material": "amorphous SiO₂/largely crystalline HfO₂ with an oxide layer of 75% Y and 25% Gd", "family": "dipole layers between amorphous silica and largely crystalline hafnia", "design": {"dopant": "Y", "codopant": "Gd", "share": 25}, "added_cations_1e14_per_cm2": {"Gd": 1.81, "Y": 5.44}, "method": "Learned potentials made this structure. NEP89 quenched the two films, and PET-MAD relaxed them, and then, with every mass set to 25 u, melted the middle of the stack at 5000 K, held it at 3200 K for 4.5 ps, cooled it to 1400 K in 9 ps and then to 100 K, and relaxed it. r²SCAN in VASP at 420 eV (PAW, Γ point, dipole correction) then relaxed it for up to 12 steps, towards 0.12 eV/Å. Atoms tagged 0 stayed where the potentials put them, and those tagged 2 moved as one body. A threshold shift is the vacuum step of a blank, which is the same stack with a layer of HfO₂, less this stack's. The learned potential is poor for open 4f shells, so it melted Y in place of Gd, and only the DFT relaxation tells the two apart. There Gd is trivalent, with its 4f electrons held in the core, so their levels are left out of the gap. Our DFT code has no PAW file of Eu, Gd or Yb with 4f in the core, so VASP calculated these cells. The undoped ones are our DFT code's.", "check_against_measurements": "This method missed its check: for six elements, differences between mean shifts were 0.32 V off, where 0.25 was allowed and predicting no change gives 0.44. That supports a large change's direction, and not its size. The other quantities are unchecked. Measured with Gd alone, in other stacks: about −0.35 V from a cap of unknown dose, though +0.11 V without the gate's silicon overlayer (Caraveo-Frescas et al., Applied Physics Letters, 2012). Measured with Y alone, in other stacks: −0.14 V for 0.1 nm of its oxide, and −0.22 V for 0.7 nm (Zheng et al., IEEE Transactions on Electron Devices, 2022).", "limits": "There is no silicon channel, gate metal or fixed charge, and the layer was put at the interface by hand. The potentials have no explicit long-range electrostatics. PET-MAD's energies favour large dipoles more than r²SCAN's do, so it probably exaggerates differences between layers. The slab's free faces can set its gap. The melt's height is fixed by an assumed volume for each oxide, which the added thickness mostly repeats.", "note": "This is one small glass. Its step scatters from glass to glass by 0.6 to 1.2 V, depending on the layer, so only the mean of many is a prediction. A state's shares are of its weight inside VASP's PAW spheres, and another division would give other shares.", "zero_of_the_shifts": "The blank only adds HfO₂ to HfO₂, which should shift nothing, yet its vacuum step lies 0.26 ± 0.05 V from that of the stack with no layer, for an unknown cause. So the zero of these shifts is unsure by about that much, and those from the blank were mostly more negative than the measured ones.", "threshold_shift_of_all_cells_V": {"mean": -0.417, "standard_error": 0.066, "cells": 128, "mean_from_the_stack_with_no_layer": -0.152}, "r2SCAN": {"vacuum_step_hafnia_less_silica_eV": -0.397, "slab_gap_eV": 4.216, "highest_filled_state_shares": {"O": 0.83, "Si": 0.0, "Hf": 0.02, "Gd": 0.08, "Y": 0.08}, "lowest_empty_state_shares": {"O": 0.45, "Si": 0.23, "Hf": 0.07, "Gd": 0.1, "Y": 0.16}, "threshold_shift_V": -1.229, "largest_force_left_eV_per_angstrom": 0.095, "dopants": {"Gd": {"effective_coordination_number": 4.97, "oxygen_bond_angstrom": 2.287, "share_of_its_oxygens_on_Si": 0.64, "share_of_its_oxygens_on_Hf": 0.36}, "Y": {"effective_coordination_number": 5.24, "oxygen_bond_angstrom": 2.251, "share_of_its_oxygens_on_Si": 0.61, "share_of_its_oxygens_on_Hf": 0.54}}, "Si_O_Si_bridges": 39, "oxygens_on_one_Si": 18, "O_O_bonds": 0}, "structure_from_the_learned_potentials": {"cell_angstrom": [10.5, 10.5, 29.0], "elements": "O Si O O O O O O O O O O O Si Si Si O O Si Si O O O O Si Si O Si Si O Si O Si O O O O Si O Si Si O O O Si O O O O O Si O O O O O O O Si O Si O Si O O Si Si Si Si O O O O Hf O O O Hf O O O Hf O O Hf O O Hf Hf O O Hf O O O O Hf O O O O Hf Hf O Hf O Hf Hf O Hf O O O Hf O O Hf O O Hf O O O Hf Hf O Hf O O O O Hf Hf O O Hf O O O O O Hf O O Gd O O O O O O O Y O Gd O O Y Y O Y Y O Y", "tags": "10011000111011110011001000001110011011000111110101101001111000011100110012112122211122112221111112212122222121121222112122112111221221122111222111111111111111111111", "positions_angstrom": [[6.437, 6.923, 15.009], [8.002, 7.991, 5.988], [7.133, 3.147, 7.359], [7.811, 6.595, 9.487], [8.69, 8.258, 14.371], [8.863, 3.274, 5.451], [6.727, 7.056, 5.601], [1.797, 2.548, 8.438], [0.108, 7.925, 16.174], [3.988, 4.802, 13.057], [2.448, 6.533, 10.865], [3.029, 1.208, 6.524], [8.352, 10.028, 12.039], [6.77, 10.086, 11.987], [9.996, 3.298, 11.387], [2.181, 5.66, 16.857], [7.755, 9.486, 5.326], [6.931, 1.698, 5.102], [4.208, 3.682, 11.895], [2.703, 8.102, 11.488], [6.109, 5.636, 7.734], [7.339, 0.576, 7.462], [10.402, 4.038, 9.952], [2.779, 5.827, 8.34], [5.842, 5.8, 6.147], [6.678, 1.872, 8.229], [9.803, 2.257, 7.907], [6.895, 0.259, 5.904], [4.925, 9.167, 9.463], [3.484, 4.69, 17.195], [9.913, 7.238, 14.849], [10.271, 7.116, 8.119], [10.006, 3.238, 6.588], [3.519, 2.313, 12.458], [5.786, 3.55, 11.53], [5.298, 10.439, 5.906], [5.015, 5.963, 10.021], [6.939, 2.429, 11.342], [10.113, 4.796, 7.034], [2.876, 5.554, 6.74], [8.895, 7.682, 8.777], [7.072, 2.017, 9.771], [8.424, 3.038, 11.693], [5.99, 9.833, 10.534], [7.027, 8.366, 14.542], [6.44, 1.183, 12.247], [8.03, 8.326, 7.573], [3.324, 4.157, 10.575], [1.516, 6.285, 6.155], [3.152, 7.687, 12.985], [3.428, 2.031, 14.081], [4.183, 9.732, 8.072], [6.288, 9.074, 13.222], [0.881, 2.665, 5.939], [4.234, 6.1, 6.016], [9.362, 8.811, 9.759], [0.25, 3.926, 12.653], [3.742, 8.7, 10.429], [3.414, 5.632, 9.852], [3.01, 3.944, 6.546], [10.464, 6.344, 6.695], [6.355, 4.455, 5.332], [4.367, 0.51, 7.109], [2.596, 6.041, 15.275], [0.071, 1.806, 10.581], [6.232, 6.521, 9.06], [2.219, 2.569, 6.858], [7.271, 3.165, 5.746], [0.323, 2.66, 9.14], [5.731, 7.998, 8.744], [9.401, 7.14, 5.689], [5.075, 1.674, 8.012], [5.648, 9.711, 18.182], [9.056, 10.114, 23.47], [2.197, 7.086, 17.732], [0.308, 9.956, 19.874], [5.556, 8.651, 22.077], [9.199, 6.061, 19.844], [2.056, 0.874, 21.89], [2.057, 3.399, 22.078], [7.306, 0.908, 23.846], [7.334, 8.605, 18.595], [4.077, 7.253, 20.03], [8.777, 1.855, 14.621], [7.305, 7.532, 22.366], [3.804, 6.158, 23.838], [5.753, 1.818, 18.078], [1.828, 1.012, 16.234], [2.056, 10.116, 23.471], [3.807, 8.966, 23.898], [9.054, 0.868, 21.887], [5.566, 0.632, 19.782], [7.137, 2.095, 20.256], [10.392, 4.593, 19.654], [3.89, 8.931, 16.317], [9.042, 9.726, 18.012], [7.206, 3.242, 18.362], [3.806, 0.908, 23.841], [2.056, 8.649, 22.079], [0.892, 4.695, 16.958], [5.557, 6.125, 21.885], [3.913, 2.955, 18.27], [3.806, 2.283, 22.371], [9.056, 3.394, 22.082], [5.556, 4.868, 23.467], [7.303, 3.718, 23.896], [3.804, 7.535, 22.368], [0.013, 3.207, 18.306], [7.305, 8.966, 23.893], [3.92, 8.422, 18.312], [5.844, 7.153, 18.04], [0.307, 3.715, 23.896], [7.52, 5.033, 19.233], [5.557, 10.117, 23.47], [9.058, 8.645, 22.078], [0.303, 6.156, 23.846], [9.107, 0.587, 19.829], [1.912, 2.34, 18.383], [9.059, 6.118, 21.886], [1.96, 0.666, 19.706], [2.05, 6.123, 21.888], [3.806, 3.718, 23.896], [8.857, 3.989, 17.145], [0.266, 8.478, 18.28], [0.305, 7.529, 22.372], [1.681, 9.979, 17.818], [5.648, 6.004, 19.775], [0.84, 10.226, 15.055], [0.306, 8.965, 23.898], [7.305, 6.159, 23.838], [7.337, 10.006, 20.045], [2.056, 4.867, 23.47], [7.305, 2.281, 22.372], [0.156, 7.446, 20.032], [3.656, 9.945, 19.667], [0.306, 2.28, 22.37], [5.556, 3.4, 22.076], [8.861, 7.18, 18.088], [0.084, 1.858, 16.563], [0.234, 1.96, 20.202], [5.558, 0.874, 21.889], [9.056, 4.866, 23.47], [0.304, 0.906, 23.842], [3.428, 0.44, 14.514], [1.922, 5.635, 13.062], [2.026, 2.59, 14.763], [4.716, 2.709, 14.81], [9.288, 5.757, 15.059], [1.433, 9.034, 11.575], [5.164, 4.173, 19.276], [7.04, 9.532, 15.719], [8.824, 1.946, 18.422], [4.766, 4.876, 15.254], [3.648, 1.367, 17.027], [9.219, 0.122, 15.637], [6.271, 4.262, 16.708], [0.58, 7.208, 13.743], [2.271, 8.54, 14.847], [5.161, 0.259, 16.034], [3.836, 1.952, 20.12], [10.004, 3.46, 15.083], [10.185, 10.065, 11.106], [7.31, 7.358, 20.254], [7.734, 5.844, 16.653]]}, "structure_after_r2SCAN": {"cell_angstrom": [10.5, 10.5, 29.0], "elements": "O Si O O O O O O O O O O O Si Si Si O O Si Si O O O O Si Si O Si Si O Si O Si O O O O Si O Si Si O O O Si O O O O O Si O O O O O O O Si O Si O Si O O Si Si Si Si O O O O Hf O O O Hf O O O Hf O O Hf O O Hf Hf O O Hf O O O O Hf O O O O Hf Hf O Hf O Hf Hf O Hf O O O Hf O O Hf O O Hf O O O Hf Hf O Hf O O O O Hf Hf O O Hf O O O O O Hf O O Gd O O O O O O O Y O Gd O O Y Y O Y Y O Y", "tags": "10011000111011110011001000001110011011000111110101101001111000011100110012112122211122112221111112212122222121121222112122112111221221122111222111111111111111111111", "positions_angstrom": [[6.052, 6.799, 14.588], [8.002, 7.991, 5.988], [7.133, 3.147, 7.359], [7.82, 6.582, 9.476], [8.287, 8.176, 14.034], [8.863, 3.274, 5.451], [6.727, 7.056, 5.601], [1.797, 2.548, 8.438], [-0.204, 7.911, 15.695], [3.725, 4.774, 12.821], [2.417, 6.588, 10.74], [3.029, 1.208, 6.524], [8.23, 10.138, 12.105], [6.656, 10.169, 11.892], [9.836, 3.293, 11.278], [1.762, 5.622, 16.478], [7.755, 9.486, 5.326], [6.931, 1.698, 5.102], [4.034, 3.643, 11.707], [2.717, 8.134, 11.393], [6.109, 5.636, 7.734], [7.339, 0.576, 7.462], [10.351, 4.032, 9.883], [2.779, 5.827, 8.34], [5.842, 5.8, 6.147], [6.678, 1.872, 8.229], [9.803, 2.257, 7.907], [6.895, 0.259, 5.904], [4.968, 9.168, 9.411], [3.082, 4.68, 16.8], [9.581, 7.218, 14.39], [10.271, 7.116, 8.119], [10.006, 3.238, 6.588], [3.315, 2.263, 12.176], [5.627, 3.565, 11.407], [5.298, 10.439, 5.906], [5.013, 5.974, 10.016], [6.81, 2.476, 11.296], [10.113, 4.796, 7.034], [2.876, 5.554, 6.74], [8.895, 7.682, 8.777], [7.065, 2.026, 9.754], [8.269, 3.142, 11.618], [6.05, 9.929, 10.372], [6.651, 8.266, 14.276], [6.259, 1.235, 12.168], [8.03, 8.326, 7.573], [3.228, 4.146, 10.368], [1.516, 6.285, 6.155], [3.0, 7.671, 12.9], [3.128, 2.013, 13.795], [4.183, 9.732, 8.072], [6.004, 9.149, 13.028], [0.881, 2.665, 5.939], [4.234, 6.1, 6.016], [9.327, 8.783, 9.822], [0.067, 3.921, 12.541], [3.894, 8.656, 10.46], [3.418, 5.663, 9.809], [3.01, 3.944, 6.546], [10.464, 6.344, 6.695], [6.355, 4.455, 5.332], [4.367, 0.51, 7.109], [2.154, 6.039, 14.916], [-0.051, 1.795, 10.555], [6.239, 6.516, 9.06], [2.219, 2.569, 6.858], [7.271, 3.165, 5.746], [0.319, 2.638, 9.13], [5.753, 7.988, 8.694], [9.401, 7.14, 5.689], [5.075, 1.674, 8.012], [5.175, 9.68, 17.765], [8.628, 10.096, 22.922], [1.767, 7.052, 17.331], [-0.056, 9.943, 19.343], [5.128, 8.632, 21.529], [8.765, 6.066, 19.329], [1.628, 0.855, 21.342], [1.629, 3.38, 21.531], [6.879, 0.889, 23.298], [6.907, 8.608, 17.992], [3.67, 7.211, 19.528], [8.307, 1.909, 14.285], [6.877, 7.513, 21.819], [3.377, 6.14, 23.29], [5.373, 1.781, 17.555], [1.433, 0.985, 15.795], [1.629, 10.097, 22.924], [3.38, 8.948, 23.35], [8.626, 0.849, 21.339], [5.167, 0.611, 19.283], [6.706, 2.078, 19.737], [9.925, 4.574, 19.177], [3.566, 8.831, 15.894], [8.675, 9.707, 17.526], [6.809, 3.212, 17.889], [3.379, 0.89, 23.294], [1.629, 8.63, 21.531], [0.491, 4.64, 16.546], [5.129, 6.106, 21.337], [3.536, 2.907, 17.78], [3.378, 2.265, 21.823], [8.628, 3.375, 21.534], [5.128, 4.849, 22.919], [6.875, 3.699, 23.349], [3.377, 7.516, 21.82], [-0.384, 3.165, 17.876], [6.877, 8.947, 23.346], [3.486, 8.399, 17.88], [5.419, 7.12, 17.529], [-0.12, 3.696, 23.349], [7.116, 5.048, 18.673], [5.129, 10.098, 22.922], [8.63, 8.626, 21.531], [-0.124, 6.138, 23.299], [8.715, 0.531, 19.304], [1.523, 2.345, 17.898], [8.632, 6.099, 21.338], [1.582, 0.648, 19.198], [1.623, 6.104, 21.34], [3.379, 3.699, 23.348], [8.483, 3.947, 16.69], [-0.143, 8.448, 17.804], [-0.122, 7.51, 21.824], [1.285, 9.891, 17.26], [5.255, 5.98, 19.241], [0.438, 10.276, 14.498], [-0.121, 8.946, 23.35], [6.878, 6.14, 23.29], [6.939, 9.998, 19.461], [1.628, 4.848, 22.922], [6.877, 2.262, 21.824], [-0.274, 7.428, 19.538], [3.208, 9.918, 19.22], [-0.121, 2.261, 21.823], [5.128, 3.382, 21.528], [8.484, 7.185, 17.567], [-0.302, 1.81, 16.137], [-0.181, 1.93, 19.672], [5.131, 0.856, 21.342], [8.628, 4.847, 22.922], [-0.124, 0.887, 23.294], [3.074, 0.415, 14.18], [1.614, 5.627, 12.78], [1.716, 2.579, 14.421], [4.374, 2.681, 14.59], [9.01, 5.723, 14.61], [1.522, 9.159, 11.343], [4.798, 4.123, 18.776], [6.664, 9.287, 15.583], [8.408, 1.902, 17.927], [4.424, 4.951, 14.936], [3.214, 1.173, 16.722], [8.833, 0.117, 15.18], [5.919, 4.236, 16.274], [0.199, 7.296, 13.224], [1.879, 8.535, 14.57], [4.793, 0.209, 15.677], [3.438, 1.934, 19.603], [9.628, 3.462, 14.72], [10.133, 10.015, 11.241], [6.888, 7.358, 19.699], [7.411, 5.782, 16.209]]}, "run_times": ["melt and quench of 2 cells with the learned potential PET-MAD, 64 runs (164 atoms): 2,762 to 4,802 s each on 4 vCPUs (AMD EPYC, Intel Xeon).", "r²SCAN relaxation in VASP, 128 runs (164 atoms): 996 to 7,577 s each on 16 vCPUs (AMD EPYC, Intel Xeon).", "HSE06 single point in VASP, 4 runs (164 atoms): 1,537 to 2,194 s each on 16 vCPUs (AMD EPYC, Intel Xeon)."]}